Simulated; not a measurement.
{"formula": "LaIrZnGe2", "space_group": "I-4m2", "property": "Bader charges", "method": {"name": "r²SCAN, with Bader's analysis of the density", "program": "our DFT code", "known_error": "In our tests on over 100 crystals, our DFT code's and VASP's mean charges of an element differed by 0.01 e in the median, and by about 0.3 e at most, in perchlorates, where our DFT code's match a calculation with all the electrons."}, "notes": ["A Bader charge is not an oxidation state: in a salt it's usually smaller, and in an alloy it also counts how the atoms share the space.", "Our own script averages the atoms' charges, and gives any maximum of the density on a bond between two like atoms of a non-metal or metalloid to those atoms.", "Electrons between the atoms, as in an electride, count as an atom's unless the density has a maximum there.", "The values leave out spin–orbit coupling."], "structure": {"cell": {"a": 4.197, "c": 10.77}, "sites": [["La", "2a", 0, 0, 0], ["Ir", "2c", 0, 0.5, 0.25], ["Zn", "2d", 0, 0.5, 0.75], ["Ge", "4e", 0, 0, 0.3785]], "relaxed_in": "r²SCAN", "starting_structure": "a calculated one from the Alexandria database"}, "values": {"mean_charges_e": {"La": 1.52, "Ir": -1.1, "Zn": 0.33, "Ge": -0.37}, "mean_basin_volumes_Å3": {"La": 21.5, "Ir": 22.9, "Zn": 13.3, "Ge": 18.6}}, "ground_state": {"method": "r²SCAN", "program": "our DFT code", "energy_above_hull_meV_per_atom": 102, "magnetic_order": "none"}, "notes_on_the_results": {"notes": ["The remaining notes are on the crystal's structure and ground state.", "The crystal lies 102 meV per atom above another structure of this formula, one from our own calculations in space group P4/nmm."]}, "run_times": {"this_property": ["Our DFT code, r²SCAN single point with Bader charges (5 atoms, 864 k-points): 16 s on 4 vCPUs (AMD EPYC)."]}}